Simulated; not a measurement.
{"formula": "Na(CH4ON2)Cl·H2O", "space_group": "C2", "property": "Pockels effect", "method": {"name": "r²SCAN perturbation theory for χ⁽²⁾, the Raman tensors and the Born charges, and r²SCAN+rVV10 finite displacements for the vibrations at Γ, in a clamped cell at 0 K and at low optical frequency", "program": "The DFT code, with our own scripts for combining those by Veithen, Gonze and Ghosez's formula", "known_error": "The error of these figures isn't known, since our tests against measurement counted no such run."}, "notes": ["The groups that contain hydrogen are held in one orientation here. In a real crystal such groups often turn or are disordered, which can average their share of the effect away.", "The remaining notes are on the crystal's structure and ground state.", "The gap in r²SCAN+rVV10 is typically 20 to 30% too narrow, by our tests."], "caution": "Some of these results are doubtful; see the notes after them.", "values": {"largest_r_pm_per_V": null, "largest_n3r_pm_per_V": null, "largest_n3r_over_the_permittivity_along_the_field_pm_per_V": null}, "structure": {"cell": {"a": 18.275, "b": 5.074, "c": 6.353, "beta": 109.27}, "sites": [["Na", "4c", 0, 0, 0.2379], ["C", "4c", 0.1622, 0.7943, 0.1704], ["O", "2a", 0, 0.3517, 0], ["O", "2b", 0, 0.6836, 0.5], ["O", "4c", 0.0895, 0.8001, 0.0839], ["N", "4c", 0.1976, 0.6233, 0.3338], ["N", "4c", 0.2073, 0.963, 0.105], ["H", "4c", 0.0433, 0.4763, 0.0413], ["H", "4c", 0.0441, 0.563, 0.5461], ["H", "4c", 0.165, 0.4971, 0.389], ["H", "4c", 0.1823, 0.0683, 0.9642], ["H", "4c", 0.2559, 0.6006, 0.3861], ["H", "4c", 0.2343, 0.4527, 0.8289], ["Cl", "4c", 0.117, 0.2161, 0.6066]], "relaxed_in": "r²SCAN+rVV10", "starting_structure": "a measured one from the Crystallography Open Database"}, "ground_state": {"method": "r²SCAN+rVV10", "program": "dft", "energy_above_hull_meV_per_atom": 20, "magnetic_order": "none"}, "notes_on_the_results": {"notes": ["This run failed a check, so its figures are only in these notes, as calculated, and aren't given as values. The polar vibrations' springs are so weak, above all that of the one at 64 cm⁻¹, that an error of 0.06 eV/Å² in the force constants could change the result by more than a quarter. That vibration's kinetic energy is 86% N and 11% H.", "The electrons' response keeps r²SCAN's own gap, which is about 5.6 eV on its k-mesh, though a mesh can miss the band edges. The cell is clamped, as above its acoustic resonances, so the part that a piezoelectric strain adds is left out.", "r in pm/V, with its electrons' and its ions' parts in brackets, and x along a, y along b and z normal to both: r₃₂ = +0.83 (+0.26, +0.58), r₅₂ = +0.44 (+0.20, +0.25), r₂₂ = −0.44 (+0.16, −0.60), r₆₃ = +0.14 (+0.19, −0.05), r₆₁ = +0.11 (−0.20, +0.31), r₁₂ = −0.09 (−0.19, +0.11), and the other independent entries are smaller.", "The largest coefficient for any polarisation of the light and direction of the field is 1.01 pm/V, for light polarised at θ = 22° from z and φ = 0° from x, and a field along b. The clamped permittivity along that field is 4.34.", "Of that coefficient, taken as positive, the electrons give +0.33 pm/V and the ions +0.68. The ions' largest parts come from the vibrations at 435 cm⁻¹ (+0.60 pm/V, with its kinetic energy 90% on H), 191 cm⁻¹ (−0.58 pm/V, with 44% on Cl, 18% on N, 16% on O and 14% on Na) and 64 cm⁻¹ (+0.48 pm/V, with 86% on N and 11% on H). With the force constants stiffer by an assumed error of 0.06 eV/Å², the largest r would be about 0.76 pm/V. With them as much softer, it could change far more.", "The electrons' refractive index n at low frequency is 1.488 for light polarised at θ = 24° from z and φ = 180° from x; 1.504 along b; 1.568 at θ = 66° from z and φ = 0° from x (x lies along a, and z is normal to a and b). A field E changes the refractive index n by −n³rE/2.", "The product n³r reaches 3.63 pm/V, for about the same light and field as r.", "The ratio of n³r to the clamped permittivity along the field reaches 0.84 pm/V, for about the same light and field as r.", "The remaining notes are on the crystal's structure and ground state.", "Its volume ends 6% smaller than in the measured structure from which it began. The calculation leaves out thermal and zero-point expansion."]}, "run_times": {"this_property": ["r²SCAN DFPT Raman tensors and χ⁽²⁾ with their ground state (26 atoms, 3×3×3 k-mesh, 100-point k-mesh for the density and further k-points of its own for the field's response): 50 s on 16 vCPUs (AMD EPYC).", "r²SCAN+rVV10 finite-difference Γ-point phonons with their ground state (26 atoms, 36 k-points): 4.0 min on 16 vCPUs (AMD EPYC).", "r²SCAN DFPT permittivity and Born charges with their ground state (26 atoms, 36 k-points, further k-points of its own for the field's response): 12 s on 16 vCPUs (AMD EPYC).", "Together these used 80 vCPU-minutes."]}}